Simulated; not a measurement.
{"formula": "Y4ZnSn3", "space_group": "Pmm2", "property": "Mössbauer parameters", "of": {"nucleus": "119Sn"}, "method": {"name": "r²SCAN", "program": "dft", "known_error": "In our tests its isomer shifts missed 27 measured ones by 0.12 mm/s on average, and its splittings were typically a quarter off, and too large for tin(II)."}, "notes": ["The parameters are for atoms at rest. Velocities are for the γ ray of 23.87 keV. The splitting has the sign of eQVzz, for the excited level's tabulated quadrupole moment Q of −132 mb (Stone, IAEA, INDC(NDS)-0833, 2021). A site's number counts its element's sites in the structure's order.", "The hyperfine field rests on the calculated magnetic order, leaves out its orbital and dipolar parts, and isn't given as a value. At Sb in Pd₂MnSb it was 15% too large (Phys. Rev. C 13, OSTI 7362589).", "The isomer shift is against CaSnO₃ or SnO₂, from the density at the nucleus by a straight line that is fitted to the measured shifts of 27 sites. How well it ranks similar crystals hasn't been tested.", "Spin–orbit coupling is left out, which can move the gradients at and beside Sn. In our tests it moved some heavy elements' by next to nothing, and Bi's in Bi₂Se₃ by over half.", "The gradients are those of the magnetic state, whose order, uneven filling of the orbitals or slight distortion can give a site a gradient or an asymmetry that the structure's symmetry forbids."], "caution": "The crystal's structure or ground state is in some doubt; see the notes after the results.", "structure": {"cell": {"a": 4.269, "b": 4.437, "c": 11.315}, "sites": [["Y", "1a", 0, 0, 0], ["Y", "1b", 0, 0.5, 0.512], ["Y", "1c", 0.5, 0, 0.2823], ["Y", "1d", 0.5, 0.5, 0.7803], ["Zn", "1a", 0, 0, 0.7247], ["Sn", "1b", 0, 0.5, 0.2385], ["Sn", "1c", 0.5, 0, 0.5669], ["Sn", "1d", 0.5, 0.5, 0.0538]], "relaxed_in": "r²SCAN", "starting_structure": "a guess, made by putting other elements into a known structure and scaling its cell"}, "values": {"sites": {"Sn1": {"isomer_shift_mm_per_s": 1.89, "quadrupole_splitting_mm_per_s": 1.17, "Vzz_1e21_V_per_m2": -13.7, "asymmetry": 0.45, "Vzz_axis": "along b", "contact_hyperfine_field_T": null}, "Sn2": {"isomer_shift_mm_per_s": 1.75, "quadrupole_splitting_mm_per_s": 0.57, "Vzz_1e21_V_per_m2": -6.84, "asymmetry": 0.02, "Vzz_axis": "along b", "contact_hyperfine_field_T": null}, "Sn3": {"isomer_shift_mm_per_s": 1.87, "quadrupole_splitting_mm_per_s": 1.14, "Vzz_1e21_V_per_m2": -13.7, "asymmetry": 0.26, "Vzz_axis": "along b", "contact_hyperfine_field_T": null}}, "mean_isomer_shift_mm_per_s": 1.84}, "ground_state": {"method": "r²SCAN", "program": "dft", "energy_above_hull_meV_per_atom": 63, "magnetic_order": "ferromagnetic", "kind_of_order_is_decided_in_this_method": false}, "notes_on_the_results": {"notes": ["At Sn1 the calculation gives a contact hyperfine field of +0.3 T, counted as positive along the crystal's net spin moment.", "At Sn2 the calculation gives a contact hyperfine field of −0.9 T, counted as positive along the crystal's net spin moment.", "At Sn3 the calculation gives a contact hyperfine field of −0.2 T, counted as positive along the crystal's net spin moment.", "By Löwdin's projections, Sn1's valence shell holds 1.35 s and 3.09 p electrons, of which the p orbital along the axis of Vzz holds 1.16 electrons, and the two across it 0.96 each on average; Sn2's valence shell holds 1.39 s and 3.54 p electrons, of which the p orbital along the axis of Vzz holds 1.18 electrons, and the two across it 1.18 each on average; Sn3's valence shell holds 1.34 s and 3.11 p electrons, of which the p orbital along the axis of Vzz holds 1.17 electrons, and the two across it 0.97 each on average. These counts move charge from anions to cations, so they compare only between sites with like neighbours, and to about 0.03 electron. In our tests such counts followed large changes of a gradient, but not always those of about 10%. In a few test crystals an s electron was worth about +3.6 mm/s of shift, and a p electron −0.4.", "The remaining notes are on the crystal's structure and ground state.", "The magnetic order is undecided, since a rougher run with opposed spins, which are slight within the atomic spheres, ended near or below parallel spins and wasn't followed up. DFT often gives a metal weak moments that the real one lacks, so this one's may not be real."]}, "run_times": {"this_property": ["r²SCAN single point with electric field gradients, 2 runs (8 atoms, spin-polarised): 1.9 min (880 k-points) and 3.0 min (1,820 k-points) on 16 vCPUs.", "r²SCAN single point (8 atoms, 384 k-points, spin-polarised): 52 s on 16 vCPUs (AMD EPYC).", "Together these used 92 vCPU-minutes."]}}